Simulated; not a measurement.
{"formula": "C14H15BrN2O", "space_group": "P-1", "property": "electric field gradients and quadrupole couplings", "method": {"name": "r²SCAN+rVV10", "program": "dft", "known_error": "In our tests on 74 crystals, 83 quadrupole couplings of various elements lay typically 10% from the measured ones, and within 25% four times in five, though small ones can be far off."}, "notes": ["The gradients are for atoms at rest. Vzz is the tensor's principal value of largest size. A coupling is the size of eQVzz/h, for the isotope's tabulated quadrupole moment Q (Stone, IAEA, INDC(NDS)-0833, 2021). A site's number counts its element's sites in the structure's order.", "Our tests had no ²H, and no ¹⁴N in a molecule. Where water or a CH₃, NH₃ or NH₄ group turns, a measured coupling is an average, and can be far smaller.", "The remaining notes are on the crystal's structure and ground state.", "In a crystal of molecules, the gap in r²SCAN+rVV10 was typically 35 to 45% narrower than by G₀W₀ in our tests."], "caution": "Some of these results are doubtful; see the notes after them.", "values": {"sites": {"C1": {"Vzz_1e21_V_per_m2": 2.41, "asymmetry": 0.24}, "C2": {"Vzz_1e21_V_per_m2": 2.43, "asymmetry": 0.16}, "C3": {"Vzz_1e21_V_per_m2": 2.87, "asymmetry": 0.43}, "C4": {"Vzz_1e21_V_per_m2": 1.81, "asymmetry": 0.51}, "C5": {"Vzz_1e21_V_per_m2": -0.104, "asymmetry": 0.27}, "C6": {"Vzz_1e21_V_per_m2": 2.93, "asymmetry": 0.21}, "C7": {"Vzz_1e21_V_per_m2": -2.58, "asymmetry": 0.19}, "C8": {"Vzz_1e21_V_per_m2": 2.61, "asymmetry": 0.4}, "C9": {"Vzz_1e21_V_per_m2": 2.05, "asymmetry": 0.41}, "C10": {"Vzz_1e21_V_per_m2": 3.16, "asymmetry": 0.28}, "C11": {"Vzz_1e21_V_per_m2": 3.02, "asymmetry": 0.06}, "C12": {"Vzz_1e21_V_per_m2": 3.73, "asymmetry": 0.1}, "C13": {"Vzz_1e21_V_per_m2": 0.59, "asymmetry": 0.8}, "C14": {"Vzz_1e21_V_per_m2": 0.93, "asymmetry": 0.69}, "H1": {"Vzz_1e21_V_per_m2": 2.87, "asymmetry": 0.07, "isotope": "2H", "quadrupole_coupling_size_MHz": 0.198, "highest_NQR_line_MHz": 0.152}, "H2": {"Vzz_1e21_V_per_m2": 2.91, "asymmetry": 0.06, "isotope": "2H", "quadrupole_coupling_size_MHz": 0.201, "highest_NQR_line_MHz": 0.154}, "H3": {"Vzz_1e21_V_per_m2": 2.71, "asymmetry": 0.07, "isotope": "2H", "quadrupole_coupling_size_MHz": 0.188, "highest_NQR_line_MHz": 0.144}, "H4": {"Vzz_1e21_V_per_m2": 2.72, "asymmetry": 0.03, "isotope": "2H", "quadrupole_coupling_size_MHz": 0.188, "highest_NQR_line_MHz": 0.142}, "H5": {"Vzz_1e21_V_per_m2": 2.66, "asymmetry": 0.05, "isotope": "2H", "quadrupole_coupling_size_MHz": 0.184, "highest_NQR_line_MHz": 0.14}, "H6": {"Vzz_1e21_V_per_m2": 2.93, "asymmetry": 0.07, "isotope": "2H", "quadrupole_coupling_size_MHz": 0.202, "highest_NQR_line_MHz": 0.155}, "H7": {"Vzz_1e21_V_per_m2": 2.71, "asymmetry": 0.08, "isotope": "2H", "quadrupole_coupling_size_MHz": 0.187, "highest_NQR_line_MHz": 0.144}, "H8": {"Vzz_1e21_V_per_m2": 2.74, "asymmetry": 0.05, "isotope": "2H", "quadrupole_coupling_size_MHz": 0.189, "highest_NQR_line_MHz": 0.144}, "H9": {"Vzz_1e21_V_per_m2": 2.69, "asymmetry": 0.05, "isotope": "2H", "quadrupole_coupling_size_MHz": 0.186, "highest_NQR_line_MHz": 0.142}, "H10": {"Vzz_1e21_V_per_m2": 2.82, "asymmetry": 0.01, "isotope": "2H", "quadrupole_coupling_size_MHz": 0.195, "highest_NQR_line_MHz": 0.147}, "H11": {"Vzz_1e21_V_per_m2": 2.7, "asymmetry": 0.02, "isotope": "2H", "quadrupole_coupling_size_MHz": 0.186, "highest_NQR_line_MHz": 0.141}, "H12": {"Vzz_1e21_V_per_m2": 2.81, "asymmetry": 0.09, "isotope": "2H", "quadrupole_coupling_size_MHz": 0.194, "highest_NQR_line_MHz": 0.15}, "H13": {"Vzz_1e21_V_per_m2": 2.82, "asymmetry": 0.01, "isotope": "2H", "quadrupole_coupling_size_MHz": 0.195, "highest_NQR_line_MHz": 0.147}, "H14": {"Vzz_1e21_V_per_m2": 2.6, "asymmetry": 0.08, "isotope": "2H", "quadrupole_coupling_size_MHz": 0.18, "highest_NQR_line_MHz": 0.138}, "H15": {"Vzz_1e21_V_per_m2": 2.74, "asymmetry": 0.01, "isotope": "2H", "quadrupole_coupling_size_MHz": 0.189, "highest_NQR_line_MHz": 0.142}, "O": {"Vzz_1e21_V_per_m2": -14.9, "asymmetry": 0.3, "isotope": "17O", "quadrupole_coupling_size_MHz": 9.25, "highest_NQR_line_MHz": 2.73}, "N1": {"Vzz_1e21_V_per_m2": -8.65, "asymmetry": 0.15, "isotope": "14N", "quadrupole_coupling_size_MHz": 4.27, "highest_NQR_line_MHz": 3.36}, "N2": {"Vzz_1e21_V_per_m2": -7.3, "asymmetry": 0.08, "isotope": "14N", "quadrupole_coupling_size_MHz": 3.61, "highest_NQR_line_MHz": 2.78}, "Br": {"Vzz_1e21_V_per_m2": 79.0, "asymmetry": 0.1, "Vzz_axis": "towards a neighbouring C", "isotope": "79Br", "quadrupole_coupling_size_MHz": 590, "highest_NQR_line_MHz": 295}}}, "structure": {"cell": {"a": 7.057, "b": 9.321, "c": 10.123, "alpha": 97.9, "beta": 98.76, "gamma": 108.62}, "sites": [["C", "2i", -0.0056, 0.4912, 0.1713], ["C", "2i", 0.0229, 0.3508, 0.1692], ["C", "2i", 0.0259, 0.8544, 0.229], ["C", "2i", 0.0746, 0.6045, 0.2905], ["C", "2i", 0.0862, 0.7618, 0.3233], ["C", "2i", 0.1284, 0.3201, 0.2852], ["C", "2i", 0.1859, 0.5737, 0.4056], ["C", "2i", 0.2016, 0.8173, 0.4542], ["C", "2i", 0.2111, 0.4312, 0.4046], ["C", "2i", 0.2349, 0.1154, 0.9417], ["C", "2i", 0.341, 0.3239, 0.8186], ["C", "2i", 0.3767, 0.7243, 0.6414], ["C", "2i", 0.457, 0.2153, 1.0016], ["C", "2i", 0.4736, 0.7125, 0.1173], ["H", "2i", 0.0382, 0.7377, 0.9233], ["H", "2i", 0.0849, 0.4848, 0.9186], ["H", "2i", 0.1447, 0.2079, 0.2808], ["H", "2i", 0.1415, 0.0969, 0.0181], ["H", "2i", 0.221, 0.0017, 0.8857], ["H", "2i", 0.2928, 0.4068, 0.4935], ["H", "2i", 0.2819, 0.7305, 0.716], ["H", "2i", 0.3257, 0.3222, 0.7093], ["H", "2i", 0.3481, 0.4382, 0.8679], ["H", "2i", 0.3371, 0.6092, 0.0875], ["H", "2i", 0.4418, 0.7963, 0.1893], ["H", "2i", 0.4238, 0.6244, 0.6456], ["H", "2i", 0.4524, 0.8513, 0.9601], ["H", "2i", 0.5129, 0.8283, 0.6653], ["H", "2i", 0.464, 0.3047, 0.0866], ["O", "2i", 0.1506, 0.9763, 0.2145], ["N", "2i", 0.1674, 0.2023, 0.8455], ["N", "2i", 0.2613, 0.7064, 0.5052], ["Br", "2i", 0.2696, 0.0119, 0.5623]], "relaxed_in": "r²SCAN+rVV10", "starting_structure": "a measured one from the Crystallography Open Database"}, "ground_state": {"method": "r²SCAN+rVV10", "program": "dft", "energy_above_hull_meV_per_atom": 207, "magnetic_order": "none"}, "notes_on_the_results": {"notes": ["By Löwdin's projections, Br's p orbital along the axis of Vzz holds 1.17 electrons, and the two across it 1.93 each on average. These counts move charge from anions to cations, so they compare only between sites with like neighbours, and to about 0.03 electron. In our tests such counts followed large changes of a gradient, but not always those of about 10%.", "Where the asymmetry is near 1, Vzz's sign and axis say little.", "The remaining notes are on the crystal's structure and ground state.", "Its volume ends 6% smaller than in the measured structure from which it began. The calculation leaves out thermal and zero-point expansion."]}, "run_times": {"this_property": ["r²SCAN+rVV10 single point with electric field gradients (66 atoms, 72 k-points): 22 s on 16 vCPUs (Intel Xeon).", "r²SCAN+rVV10 single point (66 atoms, 72 k-points): 39 s on 16 vCPUs (Intel Xeon).", "Together these used 16 vCPU-minutes."]}}